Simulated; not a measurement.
{"formula": "Zr4SiN2", "space_group": "Cmcm", "property": "phonon-limited electrical resistivity", "method": {"name": "Harmonic phonons and their coupling to the electrons by linear response in r²SCAN, without spin–orbit coupling, and then the Boltzmann equation, whose result our own script scales to the converged plasma energy", "program": "dft", "known_error": "In our tests it gave 0.35 to 1.6 times the measured resistivities of 37 compounds, and typically 0.85 times."}, "notes": ["The mesh of phonons stands for a supercell 11 Å wide. The electrons' smearing of 0.4 eV, with which the phonons were calculated, can hide a weak charge-density wave. For the sums over the Fermi surface, the phonons and their coupling were interpolated onto a much denser mesh.", "The resistivity that is given without an axis is the inverse of the conductivity's mean over directions, the mean free path is a mean too, and the plasma energy a root mean square.", "In our tests on 20 superconductors, λ in r²SCAN was typically 1.5 times the value inferred from experiment."], "caution": "Some of these results are doubtful; see the notes after them.", "structure": {"cell": {"a": 3.429, "b": 10.951, "c": 11.455}, "sites": [["Zr", "4a", 0, 0, 0], ["Zr", "4c", 0, 0.425, 0.25], ["Zr", "8f", 0, 0.2677, 0.6082], ["Si", "4c", 0, 0.1073, 0.25], ["N", "8f", 0, 0.3659, 0.0623]], "relaxed_in": "r²SCAN", "starting_structure": "a calculated one from the Alexandria database"}, "values": {"resistivity_300K_microohm_cm": 68, "resistivity_by_axis_300K_microohm_cm": {"a": 45, "b": 130, "c": 70}, "resistivity_rise_300K_percent_per_K": 0.41, "resistivity_77K_microohm_cm": 7.4, "resistivity_of_8nm_wire_along_best_of_three_axes_300K_microohm_cm": 57, "current_weighted_mean_free_path_300K_nm": 3.6, "drude_lifetime_300K_fs": 8.7, "electronic_thermal_conductivity_by_wiedemann_franz_300K_W_per_m_K": 11, "plasma_energy_eV": 2.9, "plasma_energy_by_axis_eV": {"a": 3.5, "b": 2.1, "c": 2.8}, "root_mean_square_fermi_speed_1e6_m_per_s": 0.34, "states_of_both_spins_at_fermi_level_per_eV_per_atom": 0.42, "electron_phonon_coupling_lambda": 0.53, "transport_electron_phonon_coupling": 0.53, "phonon_energy_below_which_half_of_the_transport_coupling_lies_meV": 23, "phonon_energy_below_which_half_of_the_resistivity_at_77K_lies_meV": 17}, "ground_state": {"method": "r²SCAN", "program": "dft", "energy_above_hull_meV_per_atom": 67, "magnetic_order": "none"}, "notes_on_the_results": {"notes": ["In μΩ cm, the resistivity is 1207 times the transport coupling, λ_tr, over the square of the plasma energy in eV, times 0.89 for how fully 300 K excites the phonons, and times 1.00 for the rest: the current favours the states that scatter least, and the bands change within kT of the Fermi level. The rise with temperature and the value at 77 K are by Ziman's formula, which at 77 K lay 10 to 80% above the full Boltzmann equation in our tests.", "The wire is a square one along a, the best of three directions at right angles, whose walls scatter every electron diffusely. Wires in other directions may differ: in our two tests on cubic metals, they gave up to 7% more in NiAl, and about twice as much in ReO₃.", "The mean free path isn't scaled to the converged plasma energy, and its convergence with the mesh for the Fermi surface wasn't checked. With an eighth of the points on the mesh for the Fermi surface, the resistivity comes out within 1%, and the wire's differs by under 1%. The full mesh's density of states is within 3% of the converged one. The phonons' own mesh wasn't refined. At q = (0, 0, 0.5), q = (0, 1, 0.5) and q = (0.5, 0.5, 0.5) in the reciprocal axes of the cell that is given, where a distortion would double the primitive cell, the phonons are merely interpolated, so an instability there could be missed."]}, "run_times": {"this_property": ["r²SCAN single point, 2 runs (14 atoms): 6 s (48 k-points) and 26 s (450 k-points) on 4 vCPUs (Intel Xeon 6975P-C).", "r²SCAN relaxation (14 atoms, 192 k-points, 2 steps): 14 s on 4 vCPUs (AMD EPYC 9R45).", "r²SCAN DFPT electron–phonon coupling with its ground state, Boltzmann resistivity and Eliashberg equations (14 atoms, 324 k-points, 12-point q-mesh, 6,144-point fine k- and q-mesh): 49 min on 60 vCPUs (Intel Xeon).", "Together these used 49 vCPU-hours."]}}